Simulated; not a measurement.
{"formula": "CdSiP2", "space_group": "I-42d", "property": "piezoelectric response", "method": {"name": "r²SCAN, from the Berry phases and stresses of strained cells, the Born charges and the vibrations at Γ, at 0 K", "program": "dft", "known_error": "In our tests of r²SCAN on three crystals like wurtzite, d₃₃ was 2 to 20% from the measured one, and a soft crystal's coefficients, or those whose electrons' and atoms' parts largely cancel, can be much further off."}, "notes": ["The coefficients are the independent ones of one domain, in Voigt's notation, with x along a and y in the plane of a and b. e is for a held strain, and d for a free crystal.", "The remaining notes are on the crystal's structure and ground state.", "The gap in r²SCAN is typically 20 to 30% too narrow, by our tests."], "caution": "Some of these results are doubtful; see the notes after them.", "values": {"largest_longitudinal_e_C_per_m2": 0.14, "largest_longitudinal_d_pC_per_N": 1.2, "largest_shear_d_pC_per_N": 3.2, "size_of_hydrostatic_d_pC_per_N": 0.0, "largest_longitudinal_g_mV_m_per_N": 10.8, "largest_thickness_coupling_k2_percent": 0.1, "largest_shear_thickness_coupling_k2_percent": 0.5, "largest_clamped_film_e31f_C_per_m2": 0.19, "largest_harvesting_figure_GPa": 0.3, "e_C_per_m2": {"e14": 0.19, "e36": -0.02}, "d_pC_per_N": {"d14": 3.2, "d36": -0.3}, "elastic_constants_GPa": {"C11": 127, "C12": 59.0, "C13": 67.1, "C33": 110, "C44": 57.9, "C66": 54.1}}, "structure": {"cell": {"a": 5.696, "c": 10.476}, "sites": [["Cd", "4a", 0, 0, 0], ["Si", "4b", 0, 0, 0.5], ["P", "8d", 0.2963, 0.25, 0.125]], "relaxed_in": "r²SCAN", "starting_structure": "a calculated one from the Open Quantum Materials Database"}, "ground_state": {"method": "r²SCAN", "program": "dft", "energy_above_hull_meV_per_atom": 0, "magnetic_order": "none"}, "notes_on_the_results": {"notes": ["The longitudinal e is largest in size along (x, y, z) = (0.58, 0.58, 0.58), at +0.14 C/m². Of that, −0.77 comes from the electrons with the atoms held, and +0.91 from the atoms' shifts.", "A plate's most nearly longitudinal thickness vibration has a coupling k² of up to 0.1%, with the plate's normal along (x, y, z) = (0.59, 0.59, 0.55). Along it, the static permittivity with the cell held is 12.1, and the stiffness against stretching is 159 GPa. A shear thickness vibration's k² is up to 0.5%, with the normal along the lattice's [110].", "In a film that its substrate holds in the plane, the transverse coefficient e₃₁,f, which is the charge on its faces for a stretch in the plane, is up to 0.19 C/m² in size, with the film's normal along a. The harvesting figure e₃₁,f²/ε is up to 0.3 GPa, with the normal along a, where the film's relative permittivity is 12.3.", "In size, the largest longitudinal d is 1.2 pC/N, along (x, y, z) = (0.58, 0.58, 0.58). The largest voltage coefficient g of a plate with electrodes on its faces, which is d over the free crystal's permittivity, both along its normal, is 10.8 mV m/N, along (x, y, z) = (0.57, 0.57, 0.58). The largest shear coefficient of any cut is 3.2 pC/N in size, with the field along a, and the shear in the plane normal to the field. The crystal isn't polar, so an equal pressure on all sides gives no polarisation.", "The electrons' and the atoms' parts largely cancel, so e and the figures that follow from it are rough."]}, "run_times": {"this_property": ["r²SCAN DFPT Γ-point phonons, permittivity and Born charges with their ground state (8 atoms, 5×5×5 k-mesh, 6×6×6 k-mesh for the field's response in a reduced basis): 1.7 min on 16 vCPUs (Intel Xeon).", "r²SCAN single point with Berry-phase polarisation, 5 runs (8 atoms, 6×6×6 k-mesh): 15 to 43 s each on 4 vCPUs (Intel Xeon), summing to 2.6 min.", "Together these used 37 vCPU-minutes."]}}